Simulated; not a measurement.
{"material": "amorphous SiO₂/largely crystalline HfO₂ with an oxide layer of 75% Ge and 25% Ba", "family": "dipole layers between amorphous silica and largely crystalline hafnia", "design": {"dopant": "Ba", "codopant": "Ge", "share": 75}, "added_cations_1e14_per_cm2": {"Ba": 1.81, "Ge": 5.44}, "method": "Learned potentials made this structure. NEP89 quenched the two films, and PET-MAD relaxed them, and then, with every mass set to 25 u, melted the middle of the stack at 5000 K, held it at 3200 K for 4.5 ps, cooled it to 1400 K in 9 ps and then to 100 K, and relaxed it. r²SCAN at 500 eV (PAW, Γ point, dipole correction) then relaxed it for up to 12 steps, towards 0.12 eV/Å. Atoms tagged 0 stayed where the potentials put them, and those tagged 2 moved as one body. The undoped stacks' and crystalline oxides' values were calculated beforehand in the DFT code, with the same PAW files. A threshold shift is the vacuum step of a blank, which is the same stack with a layer of HfO₂, less this stack's.", "check_against_measurements": "This method missed its check: for six elements, differences between mean shifts were 0.32 V off, where 0.25 was allowed and predicting no change gives 0.44. That supports a large change's direction, and not its size. The other quantities are unchecked. No measured shift was compared for Ba. No measured shift was compared for Ge.", "limits": "There is no silicon channel, gate metal or fixed charge, and the layer was put at the interface by hand. The potentials have no explicit long-range electrostatics. PET-MAD's energies favour large dipoles more than r²SCAN's do, so it probably exaggerates differences between layers. The slab's free faces can set its gap. The melt's height is fixed by an assumed volume for each oxide, which the added thickness mostly repeats.", "note": "This is one small glass. Its step scatters from glass to glass by 0.6 to 1.2 V, depending on the layer, so only the mean of many is a prediction. A state's shares are as the DFT code divides it among the atoms, and another division would give other shares.", "zero_of_the_shifts": "The blank only adds HfO₂ to HfO₂, which should shift nothing, yet its vacuum step lies 0.26 ± 0.05 V from that of the stack with no layer, for an unknown cause. So the zero of these shifts is unsure by about that much, and those from the blank were mostly more negative than the measured ones.", "threshold_shift_of_all_cells_V": {"mean": -0.513, "standard_error": 0.077, "cells": 126, "mean_from_the_stack_with_no_layer": -0.243}, "r2SCAN": {"vacuum_step_hafnia_less_silica_eV": -1.754, "slab_gap_eV": 3.735, "highest_filled_state_shares": {"O": 0.95, "Si": 0.04, "Hf": 0.0, "Ba": 0.02, "Ge": 0.0}, "lowest_empty_state_shares": {"O": 0.39, "Si": 0.0, "Hf": 0.6, "Ba": 0.01, "Ge": 0.01}, "threshold_shift_V": 0.365, "largest_force_left_eV_per_angstrom": 0.28, "dopants": {"Ba": {"effective_coordination_number": 6.72, "oxygen_bond_angstrom": 2.833, "share_of_its_oxygens_on_Si": 0.35, "share_of_its_oxygens_on_Hf": 0.65}, "Ge": {"effective_coordination_number": 4.08, "oxygen_bond_angstrom": 1.768, "share_of_its_oxygens_on_Si": 0.32, "share_of_its_oxygens_on_Hf": 0.55}}, "Si_O_Si_bridges": 43, "oxygens_on_one_Si": 10, "O_O_bonds": 0}, "structure_from_the_learned_potentials": {"cell_angstrom": [10.5, 10.5, 29.0], "elements": "O O O Si O O Si Si O O O O O O Si O O Si Si O O O Si O O Si Si Si Si O O O Si Si O O O O O O O O O Si O Si O O O O O O Si Si Si O Si O Si O Si O O Si O Si Si O O O O O O O Hf O O O Hf O O O Hf O O O O Hf Hf Hf O Hf Hf Hf O Hf Hf O Hf O Hf Hf O O O Hf Hf O O O O O Hf O O O Hf O O O Hf Hf O Hf O Hf Hf O O O O O O O O O Hf O O O O O O O Ba O Ge O O O Ba Ge Ge O O Ge O O O O O O Ge O Ge O", "tags": "0010101110110011100001100000111101010111100011001100110001111111000011002121222112111212221121211121112122122111121222122221211111122211222212121111111111111111111111", "positions_angstrom": [[1.993, 1.491, 8.771], [4.124, 2.274, 7.374], [3.193, 6.601, 14.33], [9.264, 4.665, 5.85], [8.722, 9.062, 10.048], [5.684, 2.677, 5.343], [4.631, 9.65, 9.415], [3.886, 3.531, 11.293], [8.014, 1.039, 10.055], [8.797, 4.752, 7.405], [6.981, 5.994, 11.318], [0.975, 5.793, 9.672], [2.145, 7.383, 7.834], [10.11, 0.345, 8.527], [6.004, 5.138, 10.354], [9.889, 9.062, 12.433], [3.33, 3.438, 9.764], [0.971, 0.713, 7.764], [4.201, 2.12, 5.769], [4.209, 0.537, 5.406], [8.827, 8.846, 5.86], [3.651, 2.123, 12.096], [8.657, 10.388, 9.118], [0.707, 1.694, 6.481], [6.186, 9.282, 5.839], [2.077, 8.446, 6.602], [9.853, 7.606, 6.17], [4.667, 9.713, 6.227], [4.535, 0.724, 12.142], [4.164, 7.288, 12.046], [8.841, 5.179, 13.493], [6.693, 4.721, 8.978], [0.854, 7.152, 8.799], [9.477, 3.886, 12.757], [7.365, 2.613, 7.474], [5.474, 3.822, 11.131], [4.688, 10.034, 7.816], [3.431, 8.554, 9.769], [9.64, 6.777, 11.279], [0.678, 8.327, 9.979], [3.811, 10.288, 13.286], [10.065, 7.369, 7.796], [2.804, 2.816, 5.196], [7.881, 3.848, 8.391], [4.519, 0.336, 10.536], [8.995, 2.203, 10.663], [1.689, 9.894, 7.206], [1.978, 3.761, 7.472], [0.166, 4.398, 11.774], [4.772, 6.088, 9.871], [3.549, 8.567, 5.926], [7.71, 10.076, 7.863], [3.095, 6.263, 12.758], [0.507, 5.864, 11.239], [2.926, 2.761, 8.341], [8.186, 3.61, 5.177], [1.425, 3.113, 6.087], [5.757, 8.589, 10.049], [8.86, 8.812, 13.728], [6.081, 0.94, 12.597], [4.527, 7.558, 10.484], [8.358, 3.039, 11.953], [8.937, 3.345, 9.496], [9.85, 8.359, 10.931], [9.304, 6.249, 5.433], [7.235, 2.443, 5.851], [7.643, 9.903, 6.252], [7.726, 0.898, 5.561], [10.377, 1.6, 11.13], [3.31, 4.73, 12.226], [0.268, 4.088, 5.517], [0.856, 7.983, 5.618], [8.287, 4.84, 23.771], [9.992, 6.577, 18.014], [1.743, 3.087, 23.395], [0.175, 4.801, 16.184], [8.285, 1.341, 23.766], [0.272, 10.088, 22.009], [9.658, 8.338, 22.296], [1.669, 5.06, 19.041], [1.902, 8.517, 19.674], [0.27, 3.09, 22.007], [3.636, 10.074, 19.501], [0.199, 1.63, 16.015], [1.813, 0.793, 19.318], [2.994, 10.095, 21.811], [4.06, 4.765, 20.124], [1.744, 10.088, 23.397], [1.744, 6.587, 23.39], [6.994, 6.588, 23.398], [1.764, 9.458, 15.49], [8.768, 3.089, 19.746], [4.41, 8.34, 22.293], [5.686, 7.997, 18.322], [3.038, 8.34, 23.763], [0.545, 8.228, 16.438], [5.796, 4.612, 18.129], [5.842, 0.088, 15.409], [6.991, 3.087, 23.395], [5.509, 9.942, 18.609], [1.645, 0.782, 17.158], [8.557, 6.857, 19.474], [0.595, 1.339, 23.823], [0.11, 9.783, 17.735], [3.038, 4.837, 23.761], [9.658, 1.338, 22.295], [3.55, 3.164, 16.064], [5.847, 8.342, 23.823], [5.52, 3.087, 22.005], [9.571, 1.178, 20.08], [3.117, 1.18, 15.731], [6.928, 4.44, 16.522], [3.898, 9.892, 15.382], [2.996, 6.59, 21.807], [7.656, 8.298, 18.234], [5.522, 6.59, 22.008], [4.405, 1.337, 22.295], [0.597, 4.841, 23.821], [4.432, 8.181, 20.101], [8.246, 10.088, 21.812], [6.993, 10.088, 23.395], [9.656, 4.839, 22.296], [8.288, 8.338, 23.769], [2.892, 6.635, 19.659], [0.597, 8.336, 23.821], [3.105, 3.031, 19.492], [0.36, 9.928, 19.76], [7.566, 2.364, 14.746], [2.127, 2.712, 17.653], [4.177, 1.432, 20.167], [2.077, 3.527, 14.831], [8.244, 6.588, 21.812], [0.272, 6.588, 22.001], [5.846, 4.838, 23.82], [5.048, 2.844, 14.817], [6.667, 6.174, 19.123], [4.409, 4.838, 22.291], [5.844, 1.338, 23.821], [2.991, 3.084, 21.808], [3.037, 1.34, 23.771], [4.246, 6.477, 18.193], [8.242, 3.092, 21.811], [9.304, 4.989, 20.184], [5.524, 10.089, 22.002], [7.595, 0.43, 17.582], [2.03, 6.939, 16.792], [7.435, 6.08, 12.99], [3.203, 9.959, 17.548], [9.612, 8.405, 20.215], [7.663, 7.771, 13.355], [1.117, 0.834, 13.03], [3.62, 6.625, 16.083], [0.455, 3.257, 15.414], [9.993, 3.409, 18.254], [4.348, 5.048, 16.258], [0.25, 4.951, 17.951], [1.594, 6.596, 12.205], [9.704, 8.267, 15.0], [8.259, 10.286, 14.093], [4.712, 8.059, 16.241], [6.221, 5.206, 13.904], [10.145, 2.965, 13.885], [6.836, 0.857, 14.162], [7.04, 3.176, 18.93], [6.487, 3.806, 14.957], [4.497, 3.089, 18.026]]}, "structure_after_r2SCAN": {"cell_angstrom": [10.5, 10.5, 29.0], "elements": "O O O Si O O Si Si O O O O O O Si O O Si Si O O O Si O O Si Si Si Si O O O Si Si O O O O O O O O O Si O Si O O O O O O Si Si Si O Si O Si O Si O O Si O Si Si O O O O O O O Hf O O O Hf O O O Hf O O O O Hf Hf Hf O Hf Hf Hf O Hf Hf O Hf O Hf Hf O O O Hf Hf O O O O O Hf O O O Hf O O O Hf Hf O Hf O Hf Hf O O O O O O O O O Hf O O O O O O O Ba O Ge O O O Ba Ge Ge O O Ge O O O O O O Ge O Ge O", "tags": "0010101110110011100001100000111101010111100011001100110001111111000011002121222112111212221121211121112122122111121222122221211111122211222212121111111111111111111111", "positions_angstrom": [[1.993, 1.491, 8.771], [4.124, 2.274, 7.374], [3.035, 6.775, 14.211], [9.264, 4.665, 5.85], [8.705, 9.056, 10.015], [5.684, 2.677, 5.343], [4.657, 9.656, 9.383], [3.897, 3.54, 11.27], [7.971, 1.037, 10.025], [8.797, 4.752, 7.405], [6.942, 6.063, 11.23], [0.958, 5.765, 9.621], [2.145, 7.383, 7.834], [10.11, 0.345, 8.527], [5.976, 5.179, 10.283], [9.858, 9.011, 12.372], [3.322, 3.454, 9.753], [0.971, 0.713, 7.764], [4.201, 2.12, 5.769], [4.209, 0.537, 5.406], [8.827, 8.846, 5.86], [3.733, 2.103, 12.026], [8.654, 10.397, 9.108], [0.707, 1.694, 6.481], [6.186, 9.282, 5.839], [2.077, 8.446, 6.602], [9.853, 7.606, 6.17], [4.667, 9.713, 6.227], [4.648, 0.729, 11.971], [4.134, 7.257, 11.982], [8.866, 5.226, 13.41], [6.68, 4.733, 8.928], [0.854, 7.152, 8.799], [9.432, 3.878, 12.7], [7.365, 2.613, 7.474], [5.468, 3.879, 11.094], [4.688, 10.034, 7.816], [3.425, 8.614, 9.775], [9.59, 6.734, 11.181], [0.675, 8.314, 9.973], [3.949, 10.145, 12.973], [10.065, 7.369, 7.796], [2.804, 2.816, 5.196], [7.881, 3.848, 8.391], [4.62, 0.435, 10.365], [8.929, 2.201, 10.65], [1.689, 9.894, 7.206], [1.978, 3.761, 7.472], [0.145, 4.353, 11.726], [4.734, 6.112, 9.786], [3.549, 8.567, 5.926], [7.71, 10.076, 7.863], [3.028, 6.269, 12.672], [0.454, 5.816, 11.169], [2.926, 2.761, 8.341], [8.186, 3.61, 5.177], [1.425, 3.113, 6.087], [5.758, 8.584, 10.027], [8.816, 8.783, 13.642], [6.198, 0.921, 12.42], [4.513, 7.57, 10.436], [8.274, 3.08, 11.901], [8.927, 3.349, 9.492], [9.817, 8.322, 10.878], [9.304, 6.249, 5.433], [7.235, 2.443, 5.851], [7.643, 9.903, 6.252], [7.726, 0.898, 5.561], [10.302, 1.592, 11.113], [3.274, 4.719, 12.209], [0.268, 4.088, 5.517], [0.856, 7.983, 5.618], [8.434, 4.562, 23.282], [10.213, 6.295, 17.591], [1.89, 2.809, 22.906], [0.789, 4.583, 15.847], [8.432, 1.062, 23.278], [0.418, 9.81, 21.521], [9.805, 8.059, 21.808], [1.849, 4.674, 18.713], [2.074, 8.253, 19.279], [0.416, 2.811, 21.519], [3.921, 9.794, 19.034], [0.234, 1.29, 15.714], [2.025, 0.52, 18.87], [3.141, 9.817, 21.323], [4.304, 4.438, 19.652], [1.891, 9.81, 22.909], [1.891, 6.308, 22.902], [7.141, 6.309, 22.91], [1.844, 9.192, 15.225], [8.971, 2.781, 19.258], [4.557, 8.062, 21.805], [5.943, 7.654, 17.84], [3.185, 8.062, 23.275], [0.651, 7.922, 16.139], [5.925, 4.256, 18.158], [5.879, -0.11, 15.166], [7.137, 2.809, 22.907], [5.807, 9.574, 18.229], [1.788, 0.432, 16.721], [8.745, 6.568, 19.038], [0.742, 1.061, 23.335], [0.255, 9.464, 17.373], [3.185, 4.559, 23.273], [9.804, 1.06, 21.807], [3.567, 2.892, 15.59], [5.994, 8.063, 23.335], [5.667, 2.809, 21.517], [9.803, 0.932, 19.606], [3.235, 0.852, 15.34], [6.757, 4.452, 16.368], [4.037, 9.575, 14.988], [3.143, 6.311, 21.319], [7.902, 7.886, 17.674], [5.669, 6.312, 21.52], [4.552, 1.059, 21.807], [0.744, 4.563, 23.332], [4.574, 7.829, 19.58], [8.392, 9.81, 21.324], [7.14, 9.81, 22.907], [9.803, 4.56, 21.808], [8.435, 8.06, 23.28], [3.045, 6.41, 19.074], [0.744, 8.057, 23.333], [3.193, 2.708, 18.998], [0.605, 9.646, 19.371], [7.62, 2.288, 14.764], [2.174, 2.414, 17.193], [4.372, 1.173, 19.681], [2.049, 2.888, 14.296], [8.391, 6.31, 21.324], [0.419, 6.309, 21.513], [5.992, 4.56, 23.332], [5.198, 2.592, 14.487], [6.829, 5.949, 18.896], [4.556, 4.56, 21.803], [5.991, 1.059, 23.333], [3.138, 2.806, 21.32], [3.183, 1.062, 23.283], [4.512, 6.054, 17.672], [8.389, 2.814, 21.323], [9.517, 4.687, 19.695], [5.671, 9.811, 21.514], [7.99, -0.02, 17.02], [2.279, 6.82, 16.852], [7.424, 6.07, 12.896], [3.444, 9.684, 17.142], [9.77, 8.146, 19.737], [7.591, 7.768, 13.285], [1.219, 0.726, 12.83], [3.721, 6.422, 15.864], [0.538, 2.951, 15.18], [9.98, 3.24, 17.619], [4.016, 4.782, 15.505], [0.472, 4.678, 17.577], [1.532, 6.578, 12.118], [9.665, 8.17, 14.881], [8.262, 10.255, 14.066], [4.914, 7.786, 15.892], [6.241, 5.113, 13.755], [9.97, 2.89, 13.821], [6.822, 0.873, 14.039], [7.176, 2.764, 18.632], [6.498, 3.721, 14.817], [4.547, 2.905, 17.538]]}, "run_times": ["melt and quench of 2 cells with the learned potential PET-MAD, 64 runs (166 atoms): 2,185 to 6,612 s each on 4 vCPUs (AMD EPYC, Intel Xeon).", "r²SCAN relaxation, 128 runs (166 atoms): 106 to 1,053 s each on 16 vCPUs (AMD EPYC, Intel Xeon).", "HSE06 single point, 4 runs (166 atoms): 388 to 528 s each on 16 vCPUs (AMD EPYC)."]}